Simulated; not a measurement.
{"formula": "KGaH4", "space_group": "Pnma", "property": "point defect", "of": {"defect": "Zn on Ga's site"}, "method": {"name": "r²SCAN supercell at one k-point, searched from several starting structures in PBEsol, corrected for its size, and set against HSE06's band edges", "program": "VASP 6.6.1, with our DFT code for the band edges and the permittivity, and pydefect 0.10.1 for the correction", "known_error": "Twenty-four acceptors' levels were 0.26 eV from measured ones on average, and mostly too deep; formation energies were 0.5 eV off for Schottky and Frenkel pairs, nearly all in halides, and a like calculation of neutral oxygen vacancies was 0.8 eV off."}, "notes": ["Charges from +1 to −1 were calculated, in a supercell of 96 atoms whose images lie 11.5 Å apart. There, at one mean-value k-point, away from Γ, VASP relaxed nine defect structures with PBEsol, and then, with r²SCAN, the best at each charge that the defect held. A relaxation stops, often at its first step in the second functional, once it is predicted to gain under 4 meV more in the first or 8 meV in the second, and that gain is counted. One that runs out of steps may have up to 50 meV left. The size correction (after Kumagai and Oba) uses a static permittivity of 6.0 to 8.2 by axis.", "The remaining notes are on the crystal's structure and ground state.", "The gap in r²SCAN is typically 20 to 30% too narrow, by our tests."], "caution": "Some of these results are doubtful; see the notes after them.", "values": {"host_band_gap_eV": 6.24, "stable_charges": [1, -1], "further_charges_may_be_stable": true, "transition_levels": [{"charges": "+1/-1", "above_valence_band_eV": 3.36, "below_conduction_band_eV": 2.88}], "formation_energy_with_fermi_level_at_valence_band_top_eV": {"+1": -1.9, "-1": 4.83}, "formation_energy_with_fermi_level_in_mid_gap_eV": 1.22, "growth_for_these_energies": {"chemical_potentials_from_elements_at_0_K_eV": {"Zn": -0.05, "Ga": -0.1}, "in_equilibrium_with": ["solid KGaH₂ (structure by analogy)", "solid KZn₁₃ from the Materials Project", "solid K₂ZnH₄ from the Materials Project"]}}, "structure": {"cell": {"a": 8.944, "b": 5.511, "c": 7.213}, "sites": [["K", "4c", 0.1793, 0.25, 0.1651], ["Ga", "4c", 0.0668, 0.25, 0.6905], ["H", "4c", 0.1998, 0.25, 0.546], ["H", "4c", 0.4078, 0.25, 0.904], ["H", "8d", 0.0835, 0.0175, 0.8198]], "relaxed_in": "r²SCAN", "starting_structure": "a measured one, of the deuterated compound, from the Crystallography Open Database"}, "ground_state": {"method": "r²SCAN", "program": "our DFT code", "energy_above_hull_meV_per_atom": 0, "magnetic_order": "none"}, "notes_on_the_results": {"notes": ["Aligned by the mean electrostatic potential, HSE06's valence-band top lies 0.43 eV below r²SCAN's, and its conduction-band bottom 0.26 eV above r²SCAN's, whose gap is 5.54 eV with the supercell's settings. Unless it is said below, a deep level stays put while those edges move, so its depth changes by that edge's shift.", "The level (+1/−1) takes more than one electron at once (negative U), and there the charge 0 lies 1.13 eV higher.", "At a charge of −1, it has 4 H at 1.64 Å, where Ga had 4 H at 1.59 Å. At a charge of +1, it has 3 H at 1.54 to 1.79 Å, where Ga had 4 H at 1.59 Å (of which 2 H are now 2.23 to 2.26 Å away), and lies 0.9 Å off the site, and one H atom has moved 2.4 Å off its site, and two H have formed a bond of 0.78 Å.", "By these energies the crystal can't form from H₂ at 1000 K and 1 bar (−0.71 eV for H), so the growth that needs the least of that gas is taken, whether or not it is the best.", "With the Fermi level at the valence-band top, the formation energy is 2.59 eV at a charge of 0. By these runs that charge is never stable.", "With the Fermi level less than 1.90 eV above the valence-band top, or less than 1.41 eV below the conduction-band bottom, its energy is below zero, so it would form until it had pushed the Fermi level back.", "No charge more negative than −1 was calculated, so any level at which this Zn takes electrons into its own s shell is missing. This Zn has no valence electron left to give once the defect's charge is −1, so at +1 the further holes are on the host's atoms. Only the nearest neighbours are listed, so longer bonds may be left out. HSE06 often makes so wide a gap too narrow, by a few tenths of an eV or, in the widest, by over 2 eV, so levels may lie further from one edge or both than is given, and one just inside the true gap may be missed. The edges' error also passes into the formation energies of charged states, and of those with a shallow or localised carrier.", "The remaining notes are on the crystal's structure and ground state.", "An estimate puts this formula's other structure higher. It rests on a stored DFT result in ABINIT's r²SCAN, shifted by a fit to the scale of our DFT code's r²SCAN. Only the shift depends on a structure that a learned potential relaxed."]}, "run_times": {"this_property": ["Our DFT code, r²SCAN single point (24 atoms, 36 k-points): 10 s on 4 vCPUs (AMD EPYC).", "Our DFT code, HSE06 single point with band energies (24 atoms, 16 k-points, bands at 5 k-points): 77 s on 16 vCPUs (AMD EPYC).", "Our DFT code, r²SCAN single point with band energies (24 atoms, 64 k-points, bands at 4 k-points): 13 s on 4 vCPUs (AMD EPYC).", "Our DFT code, r²SCAN DFPT Γ-point phonons, permittivity and Born charges with their ground state (24 atoms, 36 k-points, further k-points of its own for the field's response): 31 s on 16 vCPUs (AMD EPYC).", "pydefect, finite-size charge corrections, 8 runs: 2 to 3 s each on 4 vCPUs, summing to 17 s.", "Its runs, timed or not, include those on the perfect crystal, and any on an element, but not those behind its hull of competing phases."]}}